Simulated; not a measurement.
{"formula": "UIr2", "space_group": "Fd-3m", "property": "electric field gradients and quadrupole couplings", "method": {"name": "r²SCAN", "program": "dft", "known_error": "These runs use the DFT code's usual PAW data, as the ground state did."}, "notes": ["The gradients are for atoms at rest. Vzz is the tensor's principal value of largest size. A coupling is the size of eQVzz/h, for the isotope's tabulated quadrupole moment Q (Stone, IAEA, INDC(NDS)-0833, 2021).", "Spin–orbit coupling is left out, which can move the gradients at and beside U and Ir. In our tests it moved some heavy elements' by next to nothing, and Bi's in Bi₂Se₃ by over half.", "The gradients are those of the magnetic state, whose order, uneven filling of the orbitals or slight distortion can give a site a gradient or an asymmetry that the structure's symmetry forbids. Where it makes a site's atoms differ, the largest is given. An NQR line leaves out the hyperfine field of that order, which would split it.", "The remaining notes are on the crystal's structure and ground state.", "A partly filled 5f shell has several states in r²SCAN, and a calculation can end in one that is up to 0.1 eV per atom above the lowest, with another gap and another ranking of the magnetic orders. In our tests, r²SCAN's volumes for metals with moments on uranium ran from 4% too small to 7% too large.", "DFT can miss strong correlation in the 5f bands of uranium, so the real states at the Fermi level may be quite different.", "r²SCAN can give a metal moments that are too large, or that the real one lacks, and can choose the wrong order."], "caution": "The crystal's structure or ground state is in some doubt; see the notes after the results.", "values": {"sites": {"U": {"Vzz_1e21_V_per_m2": 0.0}, "Ir": {"Vzz_1e21_V_per_m2": -21.9, "asymmetry": 0.0, "Vzz_axis": "along ⟨111⟩", "isotope": "191Ir", "quadrupole_coupling_size_MHz": 431, "highest_NQR_line_MHz": 216}}}, "structure": {"origin_choice": 2, "cell": {"a": 7.528}, "sites": [["U", "8a", 0.125, 0.125, 0.125], ["Ir", "16d", 0.5, 0.5, 0.5]], "relaxed_in": "r²SCAN", "starting_structure": "a measured one from the Crystallography Open Database"}, "ground_state": {"method": "r²SCAN", "program": "dft", "energy_above_hull_meV_per_atom": 0, "magnetic_order": "ferromagnetic"}, "notes_on_the_results": {"notes": ["Among the atoms of Ir, Vzz lies along 4 different directions.", "By Löwdin's projections in the DFT code, Ir's d orbitals hold 7.84 electrons, and dxy + dx²−y² − (dxz + dyz)/2 − dz² is +0.14, with z along the axis of Vzz. These counts move charge from anions to cations, so they compare only between sites with like neighbours, and to about 0.03 electron. A positive imbalance makes Vzz more positive, but uneven p orbitals, which aren't counted, often outweigh it.", "The gradient at Ir is less sure than the known error says.", "The remaining notes are on the crystal's structure and ground state.", "The ground state's moments on uranium are the spins alone, without the orbital moments that spin–orbit coupling brings. The real moments on uranium, and their order, may be quite different, and in many such metals they vanish."]}, "run_times": {"this_property": ["r²SCAN single point with electric field gradients (6 atoms, 16×16×16 k-mesh, spin-polarised): 70 s on 4 vCPUs (Intel Xeon).", "r²SCAN single point with electric field gradients on a coarser k-mesh as a check (6 atoms, 12×12×12 k-mesh, spin-polarised): 61 s on 4 vCPUs (Intel Xeon).", "r²SCAN single point (6 atoms, 1,024 k-points, spin-polarised): 44 s on 4 vCPUs (AMD EPYC).", "Together these used 12 vCPU-minutes."]}}